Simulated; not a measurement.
{"formula": "Fe2Se", "space_group": "Cmcm", "property": "plasma frequency and Fermi velocity", "method": {"name": "r²SCAN+rVV10", "program": "The DFT code and BoltzTraP2 26.3.1", "known_error": "In our tests on 28 metals, its plasma frequencies missed the measured ones by 13% in the median and were mostly too high, most of all in the magnets Fe and FeSn, at 1.7 and 2.6 times the measured."}, "notes": ["BoltzTraP2 interpolated the bands from 477 irreducible k-points. The sums over the Fermi surface are at 300 K, without spin–orbit coupling. The plasma frequency is Drude's, unscreened. All electrons are taken to have one mean free path λ, which isn't calculated. Correlations that make electrons heavier are left out.", "These are the figures of the magnetic order that is given, and can change much with that order.", "The remaining notes are on the crystal's structure and ground state.", "r²SCAN+rVV10 can give a metal moments that are too large, or that the real one lacks, and can choose the wrong order.", "r²SCAN puts the magnetic metals Cr, Fe and Co too low in energy beside many of their compounds, so this crystal's energy above the hull may be too high."], "caution": "The crystal's structure or ground state is in some doubt; see the notes after the results.", "values": {"plasma_frequency_eV": 3.18, "rms_fermi_velocity_1e5_m_per_s": 3.72, "resistivity_times_mean_free_path_1e-16_ohm_m2": 19.8, "lowest_plasma_frequency_eV": 0.43, "highest_plasma_frequency_eV": 3.94, "resistivity_times_mean_free_path_along_best_axis_1e-16_ohm_m2": 12.4, "resistivity_times_mean_free_path_along_worst_axis_1e-16_ohm_m2": 720}, "structure": {"cell": {"a": 3.867, "b": 16.202, "c": 3.213}, "sites": [["Fe", "4c", 0, 0.0654, 0.25], ["Fe", "4c", 0, 0.4427, 0.25], ["Se", "4c", 0, 0.6666, 0.25]], "relaxed_in": "r²SCAN+rVV10", "starting_structure": "a calculated one from the Alexandria database"}, "ground_state": {"method": "r²SCAN+rVV10", "program": "dft", "energy_above_hull_meV_per_atom": 123, "magnetic_order": "antiferromagnetic", "kind_of_order_is_decided_in_this_method": false}, "notes_on_the_results": {"notes": ["The plasma frequency is 3.94 eV along c, 3.82 along a and 0.43 along b, with a root mean square of 3.18. On their own k-mesh, these sums have 0.47 states per eV and atom at the Fermi level.", "The resistivity times λ is 12.4 × 10⁻¹⁶ Ω m² along a, 14.3 along c and 720 along b, with a harmonic mean of 19.8.", "The remaining notes are on the crystal's structure and ground state.", "The magnetic order is undecided, since the lowest states are too close to rank with confidence."]}, "run_times": {"this_property": ["r²SCAN+rVV10 single point with band energies, 5 runs (12 atoms, 440 k-points, spin-polarised): from 30 s (bands at 85 k-points) to 69 s (bands at 320 k-points) on 16 vCPUs (AMD EPYC), summing to 3.9 min.", "BoltzTraP2, band interpolation and Boltzmann transport, 3 runs (12 atoms): from 5 s (16 bands, 85 irreducible k-points) to 6 s (18 bands, 477 irreducible k-points) on 4 vCPUs (AMD EPYC), summing to 17 s.", "Together these used 64 vCPU-minutes."]}}